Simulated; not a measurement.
{"series": "Ca on Zr's site in different crystals", "what_changes": "the host, in order of its band gap", "about": "These values are gathered from the members' own records, and the series may have further members that aren't given here. A pair of members is compared in the methods that have both. The methods disagree on it if two put it in opposite orders, each by more than any stated margin, and it's otherwise too close to tell if one is within that margin. Signs are counted likewise. A percentage is null where the mean size is within the margin. Agreement between methods doesn't show that they're right.", "quantities": [{"quantity": "the donor level, at which it stops being positive, in eV below the conduction-band bottom", "methods_and_checks": ["Each member is one guest atom in a supercell at one k-point, corrected for the cell's size, and usually by a larger cell in r²SCAN, which in narrow gaps has four. With VASP its structures were searched for in PBEsol and relaxed in r²SCAN, with rVV10 where that is named. The hybrids HSE06 and DD-RSH-CAM, in our DFT code, start mainly from those and from each other's, and r²SCAN's levels are set against HSE06's band edges, so the three aren't independent. Spin–orbit coupling is left out. Where an element has several sites, members may be on different ones. A value that isn't settled is left out, and the members' own records have further doubts. On 104 measured levels r²SCAN was 14% of the gap off on average, which passed our mark. It missed on 3d metals on a site and in Ge. On 105 measured levels HSE06 was 13% of the gap off on average, which passed our mark. It missed on 3d metals on a site, on interstitials and in Ge. On 98 measured levels DD-RSH-CAM was 16% of the gap off on average, which passed our mark. It missed on 3d metals on a site, on interstitials, in Ge, on single acceptors, on interstitial hydrogen and on 3d metals. The tests of the method as it's run here weren't blind: the calculation, and our rules for which values count, were refined after results on those cases had been seen, though nothing was fitted to them. In earlier blind tests against measurement, all three passed our mark on hydrogen and missed it on single donors, and r²SCAN passed it on 3d metals and missed it on single acceptors. A level in the gap is never negative, so the tally of signs says nothing here."], "members": [{"member": "PbZrO3 (Pbam)", "note": "None is counted, though there may be one, in HSE06 and DD-RSH-CAM. It isn't settled in r²SCAN. The host is probably unstable at 0 K."}, {"member": "ZrO2 (P2_1/c)", "note": "None is counted, though there may be one, in r²SCAN. It isn't settled in HSE06 and DD-RSH-CAM."}, {"member": "HfZrO4 (Cmmm)", "note": "It is (+1/−2) in HSE06. It is (+1/−1) in DD-RSH-CAM. None is counted, though there may be one, in r²SCAN.", "HSE06": 4.69, "DD-RSH-CAM": 5.16}, {"member": "HfZrO4 (P-1)", "note": "None is counted, though there may be one, in r²SCAN.", "HSE06": 4.58, "DD-RSH-CAM": 4.93}, {"member": "ZrO2 (Pca2_1)", "note": "None is counted, though there may be one, in each method."}, {"member": "HfZrO4 (P2_1)", "note": "None is counted, though there may be one, in each method."}, {"member": "ZrO2 (P4_2/nmc)", "note": "None is counted, though there may be one, in each method."}, {"member": "ZrSiO4 (I4_1/amd)", "note": "None is counted, though there may be one, in each method."}], "agreement": {"margin": 0.05, "DD-RSH-CAM against HSE06": {"on_each_member's_sign": {"agree": 2, "disagree": 0}, "on_each_pair's_order": {"agree": 1, "disagree": 0}, "mean_difference": 0.41, "mean_absolute_difference_as_percent_of_the_mean_size": 8.8, "mean_absolute_difference_in_changes_between_members_as_percent_of_their_mean_size": 109.1}}}, {"quantity": "the acceptor level, at which it turns negative, in eV above the valence-band top", "methods_and_checks": ["Each member is one guest atom in a supercell at one k-point, corrected for the cell's size, and usually by a larger cell in r²SCAN, which in narrow gaps has four. With VASP its structures were searched for in PBEsol and relaxed in r²SCAN, with rVV10 where that is named. The hybrids HSE06 and DD-RSH-CAM, in our DFT code, start mainly from those and from each other's, and r²SCAN's levels are set against HSE06's band edges, so the three aren't independent. Spin–orbit coupling is left out. Where an element has several sites, members may be on different ones. A value that isn't settled is left out, and the members' own records have further doubts. On 104 measured levels r²SCAN was 14% of the gap off on average, which passed our mark. It missed on 3d metals on a site and in Ge. On 105 measured levels HSE06 was 13% of the gap off on average, which passed our mark. It missed on 3d metals on a site, on interstitials and in Ge. On 98 measured levels DD-RSH-CAM was 16% of the gap off on average, which passed our mark. It missed on 3d metals on a site, on interstitials, in Ge, on single acceptors, on interstitial hydrogen and on 3d metals. The tests of the method as it's run here weren't blind: the calculation, and our rules for which values count, were refined after results on those cases had been seen, though nothing was fitted to them. In earlier blind tests against measurement, all three passed our mark on hydrogen and missed it on single donors, and r²SCAN passed it on 3d metals and missed it on single acceptors. A level in the gap is never negative, so the tally of signs says nothing here."], "members": [{"member": "PbZrO3 (Pbam)", "note": "It is (0/−2) in HSE06 and DD-RSH-CAM. It isn't settled in r²SCAN. The host is probably unstable at 0 K.", "HSE06": 0.68, "DD-RSH-CAM": 0.96}, {"member": "ZrO2 (P2_1/c)", "note": "It is (0/−2) in each method.", "r²SCAN": 1.17, "HSE06": 1.27, "DD-RSH-CAM": 1.96}, {"member": "HfZrO4 (Cmmm)", "note": "It is (+1/−2) in HSE06. It is (+1/−1) in DD-RSH-CAM. It isn't settled in r²SCAN.", "HSE06": 0.67, "DD-RSH-CAM": 1.36}, {"member": "HfZrO4 (P-1)", "note": "It is (0/−2) in HSE06 and DD-RSH-CAM. It rests on a trapped carrier's orbital in r²SCAN.", "r²SCAN": 1.03, "HSE06": 1.26, "DD-RSH-CAM": 1.96}, {"member": "ZrO2 (Pca2_1)", "note": "It is (0/−2) in HSE06 and DD-RSH-CAM. It rests on a trapped carrier's orbital in r²SCAN.", "r²SCAN": 0.98, "HSE06": 1.14, "DD-RSH-CAM": 1.82}, {"member": "HfZrO4 (P2_1)", "note": "It is (0/−2) in HSE06 and DD-RSH-CAM. It isn't settled in r²SCAN.", "HSE06": 1.1, "DD-RSH-CAM": 1.8}, {"member": "ZrO2 (P4_2/nmc)", "note": "It is (0/−2) in each method.", "r²SCAN": 1.5, "HSE06": 1.63, "DD-RSH-CAM": 2.29}, {"member": "ZrSiO4 (I4_1/amd)", "note": "It is (0/−2) in HSE06. It isn't settled in r²SCAN.", "HSE06": 0.97, "DD-RSH-CAM": 1.96}], "agreement": {"margin": 0.05, "all methods": {"on_each_member's_sign": {"agree": 8, "disagree": 0}, "on_each_pair's_order": {"agree": 20, "disagree": 2, "too_close_to_tell": 6}}, "DD-RSH-CAM against HSE06": {"on_each_member's_sign": {"agree": 8, "disagree": 0}, "on_each_pair's_order": {"agree": 21, "disagree": 2, "too_close_to_tell": 5}, "mean_difference": 0.674, "mean_absolute_difference_as_percent_of_the_mean_size": 61.8, "mean_absolute_difference_in_changes_between_members_as_percent_of_their_mean_size": 49.4}, "r²SCAN against HSE06": {"on_each_member's_sign": {"agree": 4, "disagree": 0}, "on_each_pair's_order": {"agree": 4, "disagree": 0, "too_close_to_tell": 2}, "mean_difference": -0.155, "mean_absolute_difference_as_percent_of_the_mean_size": 11.7, "mean_absolute_difference_in_changes_between_members_as_percent_of_their_mean_size": 28.4}}}, {"quantity": "formation energy from the elements at 0 K, with the Fermi level in mid-gap, in eV", "methods_and_checks": ["The guest comes from its element at 0 K, and any atom that it replaces returns to its own, so no compound limits their chemical potentials. The Fermi level is in the middle of HSE06's gap, and each method has its own lowest charge there. The elements have r²SCAN's structures and magnetic orders in each method, but for weak moments and moves worth under 0.05 eV, and any change that r²SCAN found in a larger supercell is added in each. Unless it's noted otherwise, the r²SCAN and rev-vdW-DF2 values are VASP's, shifted by our DFT code's difference from it on single points in r²SCAN. The HSE06 value comes from the same code and supercells as its levels, with no dispersion forces. The rev-vdW-DF2 value comes from single points in VASP on r²SCAN's structures and spins, at each charge within 0.5 eV of the lowest in r²SCAN. HSE06's and rev-vdW-DF2's formation energies haven't been checked against measurements."], "members": [{"member": "PbZrO3 (Pbam)", "note": "HSE06's value rests on elemental Zr, and a hybrid is poorly suited to a metal with partly filled d bands. The host is probably unstable at 0 K.", "r²SCAN": 3.17, "HSE06": 3.27, "rev-vdW-DF2": 2.76}, {"member": "ZrO2 (P2_1/c)", "note": "HSE06's value rests on elemental Zr, and a hybrid is poorly suited to a metal with partly filled d bands.", "r²SCAN": 3.73, "HSE06": 3.86, "rev-vdW-DF2": 3.2}, {"member": "HfZrO4 (Cmmm)", "note": "HSE06's value rests on elemental Zr, and a hybrid is poorly suited to a metal with partly filled d bands.", "r²SCAN": 3.27, "HSE06": 3.43, "rev-vdW-DF2": 2.86}, {"member": "HfZrO4 (P-1)", "note": "HSE06's value rests on elemental Zr, and a hybrid is poorly suited to a metal with partly filled d bands.", "r²SCAN": 3.61, "HSE06": 3.81, "rev-vdW-DF2": 3.18}, {"member": "ZrO2 (Pca2_1)", "note": "HSE06's value rests on elemental Zr, and a hybrid is poorly suited to a metal with partly filled d bands.", "r²SCAN": 3.2, "HSE06": 3.33, "rev-vdW-DF2": 2.69}, {"member": "HfZrO4 (P2_1)", "note": "HSE06's value rests on elemental Zr, and a hybrid is poorly suited to a metal with partly filled d bands.", "r²SCAN": 3.03, "HSE06": 3.23, "rev-vdW-DF2": 2.63}, {"member": "ZrO2 (P4_2/nmc)", "note": "HSE06's value rests on elemental Zr, and a hybrid is poorly suited to a metal with partly filled d bands.", "r²SCAN": 3.23, "HSE06": 3.35, "rev-vdW-DF2": 2.74}, {"member": "ZrSiO4 (I4_1/amd)", "note": "HSE06's value rests on elemental Zr, and a hybrid is poorly suited to a metal with partly filled d bands.", "r²SCAN": 3.58, "HSE06": 3.66, "rev-vdW-DF2": 3.26}], "agreement": {"margin": 0.1, "all methods": {"on_each_member's_sign": {"agree": 8, "disagree": 0}, "on_each_pair's_order": {"agree": 17, "disagree": 0, "too_close_to_tell": 11}}, "HSE06 against r²SCAN": {"on_each_member's_sign": {"agree": 8, "disagree": 0}, "on_each_pair's_order": {"agree": 18, "disagree": 0, "too_close_to_tell": 10}, "mean_difference": 0.14, "mean_absolute_difference_as_percent_of_the_mean_size": 4.2, "mean_absolute_difference_in_changes_between_members_as_percent_of_their_mean_size": 17.6}, "rev-vdW-DF2 against r²SCAN": {"on_each_member's_sign": {"agree": 8, "disagree": 0}, "on_each_pair's_order": {"agree": 18, "disagree": 0, "too_close_to_tell": 10}, "mean_difference": -0.438, "mean_absolute_difference_as_percent_of_the_mean_size": 13.0, "mean_absolute_difference_in_changes_between_members_as_percent_of_their_mean_size": 27.5}}}]}